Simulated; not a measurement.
{"formula": "C6H8Be2F6N4", "space_group": "C2/c", "property": "relaxed structure and formation energy", "method": {"name": "r²SCAN+rVV10", "program": "dft", "known_error": "On molecular and organic crystals with hydrogen in our tests, none with a Hubbard U, it put 14 formation energies 0.1 eV per atom below their measured enthalpies, and made volumes 5% too small, on average. Its competing phases and elements may have used any of our builds. Put on one zero, their energies agreed within 0.13 meV per atom in nine of ten, but about one magnetic run in fifty ended in another state."}, "notes": ["The hull is built from a list of measured and predicted phases of these elements, in the same method. Most of those were relaxed by a learned potential and then loosely by DFT, which in a few left the potential's cell as it was.", "The formation energy leaves out zero-point energy, which matters with so much hydrogen, and in our tests those of compounds rich in N–H bonds lay 0.06 to 0.19 eV per atom below their measured enthalpies.", "An organic compound can lie far above the hull and still keep, since its bonds change only over high barriers.", "The groups are judged by their atoms' distances, and leave out bonds to metals.", "A label such as C1 counts that element's sites, in the structure's order.", "The formation energy is relative to hcp Be, graphite, N₂ molecules, H₂ molecules and F₂ molecules.", "Our list of phases has no other structure of this formula, so none was compared.", "The gap in r²SCAN+rVV10 is typically 20 to 30% too narrow, by our tests."], "values": {"formation_energy_eV_per_atom": -1.1, "energy_above_hull_meV_per_atom": 178, "cohesive_energy_eV_per_atom": 4.84, "band_gap_eV": 3.92, "gap_is_direct": false, "least_direct_gap_eV": 4.21, "density_g_per_cm3": 1.96, "volume_Å3_per_atom": 8.75, "magnetic_order": "none", "covalent_groups_of_non_metals_per_formula_unit": {"C6H8N4": 1}, "dimensions_of_bonding": 1, "is_polar": false, "nearest_neighbours_Å": {"N–H": 1.03, "C–H": 1.08, "C–C": 1.4, "Be–F": 1.52}, "neighbours": {"Be": "4 F at 1.52 to 1.59 Å [BeF₄ tetrahedron, angles 105 to 113°]", "C1 and C3": "1 H at 1.08 Å, 1 N at 1.33 Å and 1 C at 1.40 Å (N–C–C 108°)", "C2": "3 C (2 at 1.40 and 1 at 1.44 Å)", "N1 and N2": "1 H at 1.03 to 1.05 Å, 1 C at 1.33 Å and 1 N at 1.34 Å (C–N–N 109 to 110°)", "H1 and H3": "1 C at 1.08 Å", "H2 and H4": "1 N at 1.03 to 1.05 Å, facing 1 F at 1.54 to 1.68 Å (N–H···F 147 to 165°)", "F1 and F3": "1 Be at 1.52 to 1.53 Å", "F2": "2 Be at 1.58 and 1.59 Å (129° apart)"}, "shortest_distances_of_other_pairs_Å": {"Be–Be": 2.87}, "lowest_mixture_of_other_formulas": [{"formula": "NH4BeF3", "space_group": "P2_1/c", "share_of_atoms": 0.692, "formation_energy_eV_per_atom": -1.841, "structure_is_from": "the Materials Project"}, {"formula": "C", "share_of_atoms": 0.231}, {"formula": "N2", "space_group": "P4_2/mnm", "share_of_atoms": 0.077, "formation_energy_eV_per_atom": -0.047, "structure_is_from": "the Materials Project"}], "energy_above_that_mixture_meV_per_atom": 178}, "measured": ["Measured at 223 K: a = 14.714 Å, b = 4.626 Å, c = 14.413 Å and β = 102.11° (Boldog et al., Crystal Growth & Design, 2009; COD 4509503). The relaxed volume is 5.1% smaller. In the measured cell, the relaxed fractional coordinates put every atom but H within 0.22 Å of its measured place, and every H within 0.30 Å. A measured place of H is often rough, above all where it was found with X-rays, which hardly see H and put it too near the atom that it is bonded to.", "Measured: volume 9.22 Å³/atom (223 K, diffraction)."], "structure": {"cell": {"a": 14.487, "b": 4.543, "c": 14.111, "beta": 101.46}, "sites": [["Be", "8f", 0.2112, 0.1207, 0.2902], ["C", "8f", -0.0031, 0.2442, 0.8878], ["C", "8f", 0.0252, 0.1096, 0.9781], ["C", "8f", 0.1123, 0.2355, 0.0179], ["N", "8f", 0.0637, 0.4344, 0.8762], ["N", "8f", 0.133, 0.4283, 0.9543], ["H", "8f", 0.0655, 0.2134, 0.6674], ["H", "8f", 0.0715, 0.4227, 0.3197], ["H", "8f", 0.1591, 0.2023, 0.0865], ["H", "8f", 0.1887, 0.4285, 0.4566], ["F", "8f", 0.1094, 0.2132, 0.2503], ["F", "8f", 0.2219, 0.2188, 0.7701], ["F", "8f", 0.2431, 0.1841, 0.3972]], "relaxed_in": "r²SCAN+rVV10", "before_relaxation": {"source": "a measured one from the Crystallography Open Database", "space_group": "C2/c", "cell": {"a": 14.714, "b": 4.626, "c": 14.413, "beta": 102.11}, "sites": [["Be", "8f", 0.2119, 0.1497, 0.291], ["C", "8f", 0.0036, 0.2234, 0.8882], ["C", "8f", 0.026, 0.1075, 0.9793], ["C", "8f", 0.108, 0.2445, 0.0226], ["N", "8f", 0.0688, 0.4155, 0.8792], ["N", "8f", 0.1317, 0.4271, 0.9604], ["H", "8f", 0.048, 0.183, 0.6663], ["H", "8f", 0.0775, 0.47, 0.3281], ["H", "8f", 0.1462, 0.233, 0.081], ["H", "8f", 0.1803, 0.445, 0.4657], ["F", "8f", 0.1109, 0.243, 0.2526], ["F", "8f", 0.2228, 0.1776, 0.7641], ["F", "8f", 0.2414, 0.1956, 0.3968]]}}, "notes_on_the_results": {"notes": ["DFT reaches this structure both by itself and after a learned potential has taken the relaxation's first steps. No distortion of lower symmetry was looked for, except any that an order of spins or orbitals brings, so the crystal may be unstable against one.", "Its volume ends 5% smaller than in the measured structure from which it began. The calculation leaves out thermal and zero-point expansion.", "Through its 4 F, Be shares corners with 2 Be (Be–F–Be 129°). That count leaves out C and N.", "The strongest bonds, judged by their lengths, form chains and separate C₆H₈N₄ groups, and the shortest contact between those is H–F at 1.54 Å. Between atoms other than H it is N–F at 2.57 Å.", "The relaxed crystal is itself among the listed phases, and the Materials Project or the COD lists a sample in its space group.", "No moments survive from a start with parallel spins.", "The band gap is indirect, from the zone-boundary point k = (0.5, 0.5, 0) to the zone-boundary point k = (1, 0, 0). The least direct gap lies at the zone-boundary point k = (0.5, 0.5, −0.5). Here k is in the reciprocal axes of the conventional cell."]}, "run_times": {"relaxation_and_ground_state": ["The learned potential PET-MAD, first guess at the structure, which DFT may not use (52 atoms): 18 s on 4 vCPUs (Intel Xeon).", "r²SCAN+rVV10 single point, 2 runs (52 atoms, 25 k-points, spin-polarised): 10 to 15 s each on 16 vCPUs (AMD EPYC).", "r²SCAN+rVV10 relaxation, 4 runs (52 atoms): from 15 s (80 k-points, 2 steps) to 22 s (25 k-points, 9 steps) on 16 vCPUs (AMD EPYC), summing to 74 s.", "r²SCAN+rVV10 single point with band energies, 2 runs (52 atoms, 25 k-points): 11 s (bands at 38 k-points) and 16 s (bands at 64 k-points) on 16 vCPUs (AMD EPYC).", "Together these used 35 vCPU-minutes."]}}